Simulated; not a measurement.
{"what": "the O 1s, Zn 2p and In 3d XPS lines at a defect", "defect": "a vacancy of O", "passivant": "2 H", "place": "6.4 Å into the amorphous InGaZnO₄ from interface 1, amorphous InGaZnO₄ under amorphous SiO₂", "stack": "amorphous SiO₂ on amorphous InGaZnO₄", "model": "The clean cell has 245 atoms and is 11.0 × 11.0 Å in the plane. It repeats 14 Å of amorphous InGaZnO₄ and 12 Å of amorphous SiO₂, with no vacuum. The periodic stack has 14 Å of amorphous InGaZnO₄ and 12 Å of amorphous SiO₂, with two abrupt interfaces and no hydrogen. Both glasses were melted and quenched together, with walls to keep their cations from mixing, on the learned potential NEP89, and then annealed on the learned potential PET-MAD, while a restraint kept the layers from polarising along the normal. This one was chosen from 8 that r²SCAN relaxed, by their energies, gaps, built-in fields and odd coordinations. r²SCAN aged it by keeping whichever of 644 local disturbances lowered it, and relaxed its atoms and its period at a fixed area. The disorder of so small a cell leaves a built-in field of about 0.6 V/nm in the amorphous SiO₂, in r²SCAN. It is one model of many possible local structures.", "method": "XPS binding energies by ΔSCF in VASP 6.6.1, with plane waves to 420 eV and PAW potentials, in the screened hybrid HSE06, the meta-GGA r²SCAN and the GGA PBEsol, each self-consistent. A binding energy is the total energy with one core electron taken from one atom, less the ground state's, with the atoms held. The valence electrons relax about the hole. The hole is spherical and has no spin, and the other core electrons are frozen, so there are no multiplets, spin–orbit splittings, satellites or widths. The structures were relaxed beforehand in our DFT code's HSE06. The runs have the one k-point (¼, ¼, ¼). The electron leaves the cell, and the hole's periodic images are removed by this study's own solution of Komsa and Pasquarello's model, with the layers' calculated optical permittivities. That leaves a lone hole at its nearest interface, with the thick layer on each side going on for ever, and with any layer of under 8.5 Å between them as it is. No layer has free carriers. The defect has the lowest form that a search found near its site, from starts that were built by rule or proposed by learned potentials. It's named as it was built, and its bonds show what it became. Only a few of the added and near atoms have a hole. Most near ones were picked for a bond to an added atom or for the largest change of their potential in our DFT code, so they aren't typical. Each charge has the spin that a search for lower electronic states found in our DFT code, and keeps it with the hole. Of the charges that stayed at the defect, those given are up to three that HSE06 has lowest as the Fermi level crosses the upper half of the gap of amorphous InGaZnO₄, with the one at its top, and the neutral one of a bare O vacancy. None under −4 was tried, and those over +4 only for some impurities and added protons. The defect's own images are removed by that model too, with static permittivities, and its cell is lined up with the clean stack at the far atoms. The PAW files are Ga_d, H, In_d, O, Si_GW and Zn. VASP's warning from BRMIX comes once, as a charged cell's run starts from neutral atoms' densities, and is harmless there. Where mixing didn't settle, a run went on by direct minimisation, and any error from FEXCP is that first try's.", "known_errors": "Against measurements, this study's HSE06 values (r²SCAN's at metals) were off on average by 0.32 eV (28.4%) in 55 shifts of atoms at interfaces or defects (with the right sign in 50 of the 51 of 0.3 eV or more), 0.33 eV (12.1%) in 16 shifts between layers (with the right sign in 16 of the 16 of 0.3 eV or more) and 0.42 eV (42% of a typical shift of 1 eV) in 38 lines counted from another element's or from a metal's Fermi level. Our marks are 25% with nine right signs in ten for each of the first two groups, and 0.5 eV for the third. By those, the first misses. Without GeO₂'s values, whose miss led us to change Ge's PAW file, the first group was 0.29 eV (26.6%) off, and the first misses. 49 more measured values have no calculated one. A measured peak's assignment to a bonding is itself often inferred, and some were measured on another shell, as Ga's and Ge's 3d. Of the shifts in the first two groups, O's 12 were 0.50 eV (32.1%) off; In's 2 were 0.20 eV (41%) off, too small. As a test of the frozen core, HSE06's shifts between gas molecules were set against all-electron ΔSCF in PySCF: O 1s was, on average over 15 shifts, 0.02 eV (1%) off; Zn 2p was, on average over 2 shifts, 0.07 eV (5%) too small; In 3d was, in one shift, within 0.01 eV (1%). In r²SCAN, a cell of twice the area moved six shifts in three clean stacks by up to 0.04 eV (4% of a shift of 1 eV), and a 4 × 4 mesh of k-points by up to 0.01. A shift between two layers includes this model's interface dipole. Its error can only be judged from the band offsets, which have the functional's own error too. In our DFT code's HSE06 its barrier for holes from amorphous InGaZnO₄ into amorphous SiO₂, as a mean over its interfaces, is 0.81 eV (51%) under one laboratory's measurement. Over this study's defects the size checks average 0.02, 0.03 and 0.07 eV at charges 0, ±1 and ±2 (about 9, 3 and 6% of the initial-state changes), though far-reaching forms have none. At ±3 and ±4, where few have one, the correction for the defect's images averages 0.4 eV (25%). No higher charge has one, so those are the least sure. ", "notes": ["With the defect in charge +4, the passivant has left the vacancy's neighbours, and bonds only to O128 and O225; 20 bonds beyond the defect's own atoms have formed or broken, so the changes include a rearrangement of the stack; the far atoms' levels scatter by up to 0.21 eV about the model of its charge (21% of a shift of 1 eV), so the correction and line-up that all its values share are less sure.", "Its lines weren't calculated.", "No value is given where the far atoms' levels don't move as a lone hole would move them, so that its images can't be removed. That is so in PBEsol for In27 in charge +4."], "conventions": "A shift is positive where the binding energy is higher, and counts from a layer's mean line in the clean stack: O 1s, Zn 2p and In 3d from that of the amorphous InGaZnO₄. A mean line is that of the layer's regular inner atoms, with their mean initial state and the mean screening of up to three of them. A shift's initial-state part is that of the core's Kohn–Sham level in the ground state, and its final-state part is the rest, which comes from how the hole is screened. Each binding energy is calculated as a difference from the same line in a gas, and put on an absolute scale by the measured O 1s at 539.9 eV in H₂O (as given in Huang, J. Chem. Theory Comput., 20, 7990, 2024) and Zn 2p₃/₂ at 1029.1 eV in Zn (as given in J. Chem. Phys., 68, 696, 1978). A shift uses no measured value. The valence edge of amorphous InGaZnO₄ is its bulk's, at the layer's middle in the clean stack, in each functional's own bands, and a crystal's includes spin–orbit coupling. Its distance from this cell's last filled level is our DFT code's, with r²SCAN's for PBEsol. A measurement from the Fermi level is higher by that level's height over the edge. An IAO charge is an atom's charge in our DFT code's intrinsic atomic orbitals, in HSE06, without the hole. Atoms keep their numbers in the clean stack. A depth counts from the plane that divides two layers, which an interface's own atoms can lie on either side of. Interface 1 is amorphous InGaZnO₄ under amorphous SiO₂. Interface 2 is amorphous InGaZnO₄ over amorphous SiO₂. Added atoms follow the last. A change is an atom's binding energy with the defect, less its own in the clean stack. Places in Å count from the defect's centre, with z across the layers. In the model of the images the defect is three Gaussian charges of either sign, at that centre and 4 Å above and below it, which add up to its own and are fitted to the far atoms' levels.", "mean_lines_of_the_clean_stack": [{"line": "In 3d", "layer": "amorphous InGaZnO₄", "inner_atoms": 8, "of_which_a_hole_counts_in_the_mean": 3, "shift_eV": "the zero", "In 3d binding energy from the valence edge of amorphous InGaZnO₄, less that of gaseous InCl₃ from the vacuum, eV": {"HSE06": -11.27, "r²SCAN": -10.46, "PBEsol": -10.17}, "standard_deviation_of_their_initial_state_shifts_in_PBEsol_eV": 0.14, "slope_of_the_layer's_initial_state_shifts_along_z_in_PBEsol_eV_per_nm": -0.1, "part of the line that is screening by the other layers, in the continuum model, eV": 0.06}, {"line": "Zn 2p", "layer": "amorphous InGaZnO₄", "inner_atoms": 12, "of_which_a_hole_counts_in_the_mean": 3, "shift_eV": "the zero", "Zn 2p₃/₂ binding energy from the valence edge of amorphous InGaZnO₄, eV": {"HSE06": 1019.2, "r²SCAN": 1019.91, "PBEsol": 1020.07}, "standard_deviation_of_their_initial_state_shifts_in_PBEsol_eV": 0.22, "slope_of_the_layer's_initial_state_shifts_along_z_in_PBEsol_eV_per_nm": -0.1, "part of the line that is screening by the other layers, in the continuum model, eV": 0.05}, {"line": "O 1s", "layer": "amorphous InGaZnO₄", "inner_atoms": 48, "of_which_a_hole_counts_in_the_mean": 3, "shift_eV": "the zero", "O 1s binding energy from the valence edge of amorphous InGaZnO₄, eV": {"HSE06": 527.8, "r²SCAN": 528.65, "PBEsol": 529.04}, "standard_deviation_of_their_initial_state_shifts_in_PBEsol_eV": 0.29, "slope_of_the_layer's_initial_state_shifts_along_z_in_PBEsol_eV_per_nm": -0.1, "part of the line that is screening by the other layers, in the continuum model, eV": 0.04}, {"line": "O 1s", "layer": "amorphous SiO₂", "inner_atoms": 37, "of_which_a_hole_counts_in_the_mean": 3, "shift_eV": {"HSE06": 1.6, "r²SCAN": 1.64, "PBEsol": 1.53}, "O 1s binding energy from the valence edge of amorphous InGaZnO₄, eV": {"HSE06": 529.41, "r²SCAN": 530.29, "PBEsol": 530.57}, "standard_deviation_of_their_initial_state_shifts_in_PBEsol_eV": 0.22, "slope_of_the_layer's_initial_state_shifts_along_z_in_PBEsol_eV_per_nm": 0.53, "part of the line that is screening by the other layers, in the continuum model, eV": -0.09}], "the_same_atoms_in_the_clean_stack": [{"atom": "O128", "place": "4.2 Å into the amorphous InGaZnO₄ from interface 1", "bonds_angstrom": {"Ga16": 1.856, "In37": 2.063, "In32": 2.158}, "bond_angles_degrees": [111, 116, 128], "iao_charge": -0.82, "O 1s shift, eV": {"HSE06": -0.05, "r²SCAN": -0.07, "PBEsol": -0.09}, "parts_of_PBEsol's_shift_eV": {"initial_state": -0.11, "final_state": 0.02}}, {"atom": "O225", "place": "5.3 Å into the amorphous InGaZnO₄ from interface 2", "bonds_angstrom": {"Zn47": 1.974, "Zn45": 2.05, "In35": 2.135, "In27": 2.485}, "iao_charge": -1.12, "O 1s shift, eV": {"HSE06": -0.69, "r²SCAN": -0.65, "PBEsol": -0.61}, "parts_of_PBEsol's_shift_eV": {"initial_state": -0.41, "final_state": -0.2}}, {"atom": "Zn48", "place": "6.2 Å into the amorphous InGaZnO₄ from interface 1", "bonds_angstrom": {"O78": 1.917, "O125": 1.945, "O231": 1.994, "O214": 2.002}, "iao_charge": 1.51, "Zn 2p shift, eV": {"HSE06": -0.5, "r²SCAN": -0.48, "PBEsol": -0.44}, "parts_of_PBEsol's_shift_eV": {"initial_state": -0.32, "final_state": -0.12}}, {"atom": "In27", "place": "6.4 Å into the amorphous InGaZnO₄ from interface 2", "bonds_angstrom": {"O231": 2.069, "O89": 2.153, "O232": 2.247, "O192": 2.26, "O121": 2.269, "O221": 2.366, "O225": 2.485}, "iao_charge": 1.17, "In 3d shift, eV": {"HSE06": 0.03, "r²SCAN": 0.05, "PBEsol": 0.0}, "parts_of_PBEsol's_shift_eV": {"initial_state": 0.01, "final_state": -0.01}}], "with_the_defect": [{"charge": "+4", "net_spin_moment_mu_B": 0, "Fermi levels at which our DFT code's HSE06 has it lowest of the charges that stayed at the defect, in eV over the valence edge of amorphous InGaZnO₄ where that layer comes nearest, in a gap of 2.62 eV": [0.0, 2.35], "place": "6.0 Å into the amorphous InGaZnO₄ from interface 1", "new_bonds_angstrom": {"Ga5–O89": 2.2, "Ga13–O74": 1.97, "Ga13–O203": 2.01, "Ga16–O68": 1.88, "Ga16–O224": 1.87, "In29–O211": 2.18, "Zn48–O114": 2.19, "Zn49–O61": 2.11, "Zn51–O103": 2.18, "Zn52–O179": 2.24, "Zn54–O108": 2.09, "O128–H246": 0.96, "O225–H247": 0.98}, "broken_bonds_angstrom": {"Ga7–O68": 2.97, "Ga13–O121": 3.15, "Ga13–O224": 2.76, "Ga16–O128": 3.2, "In22–O220": 3.28, "In25–O203": 3.82, "In27–O225": 3.21, "In29–O119": 4.02, "In29–O122": 3.23, "In30–O202": 2.8, "In34–O103": 2.84, "Zn50–O114": 2.58, "Zn54–O61": 3.0, "Zn60–O62": 3.14}, "atoms_with_a_hole": [{"atom": "O128", "which": "bonded to the added H", "place": "4.0 Å into the amorphous InGaZnO₄ from interface 1", "bonds_angstrom": {"H246": 0.965, "In37": 2.1, "In32": 2.194}, "bond_angles_degrees": [104, 109, 132], "iao_charge": -0.74, "O 1s shift, eV": {"HSE06": 2.44, "r²SCAN": 2.36, "PBEsol": 2.12}, "parts_of_PBEsol's_shift_eV": {"initial_state": 1.45, "final_state": 0.67}, "change_eV": {"HSE06": 2.48, "r²SCAN": 2.43, "PBEsol": 2.21}, "parts_of_PBEsol's_change_eV": {"initial_state": 1.57, "final_state": 0.64}}, {"atom": "O225", "which": "bonded to the added H", "place": "5.1 Å into the amorphous InGaZnO₄ from interface 2", "bonds_angstrom": {"H247": 0.983, "Zn47": 2.044, "Zn45": 2.064, "In35": 2.218}, "iao_charge": -0.98, "O 1s shift, eV": {"HSE06": 2.06, "r²SCAN": 2.04, "PBEsol": 1.87}, "parts_of_PBEsol's_shift_eV": {"initial_state": 1.3, "final_state": 0.57}, "change_eV": {"HSE06": 2.75, "r²SCAN": 2.69, "PBEsol": 2.48}, "parts_of_PBEsol's_change_eV": {"initial_state": 1.71, "final_state": 0.77}}, {"atom": "Zn48", "which": "3.3 Å from the defect's centre", "place": "6.2 Å into the amorphous InGaZnO₄ from interface 1", "bonds_angstrom": {"O78": 1.917, "O214": 1.958, "O125": 1.967, "O114": 2.193}, "iao_charge": 1.51, "Zn 2p shift, eV": {"HSE06": 1.06, "r²SCAN": 1.01, "PBEsol": 0.96}, "parts_of_PBEsol's_shift_eV": {"initial_state": 1.13, "final_state": -0.17}, "change_eV": {"HSE06": 1.56, "r²SCAN": 1.49, "PBEsol": 1.4}, "parts_of_PBEsol's_change_eV": {"initial_state": 1.45, "final_state": -0.05}}, {"atom": "In27", "which": "3.4 Å from the defect's centre", "place": "6.4 Å into the amorphous InGaZnO₄ from interface 2", "bonds_angstrom": {"O121": 2.079, "O192": 2.094, "O89": 2.105, "O232": 2.158, "O221": 2.204}, "iao_charge": 1.19, "In 3d shift, eV": {"HSE06": 1.36, "r²SCAN": 1.28}, "change_eV": {"HSE06": 1.32, "r²SCAN": 1.24}}], "near_atoms_angstrom": {"O121": [-0.43, 1.9, -0.41], "O128": [-0.25, -0.81, 2.05], "H247": [-0.79, 1.12, -1.82], "Ga16": [0.47, -2.43], "O214": [2.07, -1.92, 0.19], "H246": [-0.31, -1.76, 2.2], "In32": [-2.32, -0.17, 1.72], "O237": [-2.95, 0.31, -0.35], "O225": [-1.09, 0.83, -2.71], "Zn45": [-2.3, -2.05], "Ga4": [-2.43, 2.07, -0.17], "Zn48": [3.25, -0.39, -0.15], "In27": [1.1, 2.83, -1.47], "In37": [1.27, -0.02, 3.27], "O125": [3.01, 0.12, -2.03], "O205": [-2.79, -2.15, 1.75], "Zn47": [0.43, 0.52, -4.05], "O74": [-2.52, 3.2, -1.72], "O61": [-4.01, 2.83], "In35": [-2.06, 2.39, -3.94], "O130": [1.81, -2.76, 3.86], "Ga11": [-2.43, -3.14, 3.61]}, "PBEsol's initial-state changes of the near atoms' lines, with no hole, eV": {"O121 1s": 0.48, "O128 1s": 1.57, "Ga16 2p": 1.0, "O214 1s": 1.42, "In32 3d": 0.92, "O237 1s": 0.74, "O225 1s": 1.71, "Zn45 2p": 0.62, "Ga4 2p": 0.93, "Zn48 2p": 1.45, "In27 3d": 1.28, "In37 3d": 1.01, "O125 1s": 1.07, "O205 1s": 0.99, "Zn47 2p": 1.0, "O74 1s": 1.48, "O61 1s": 0.82, "In35 3d": 0.8, "O130 1s": 0.71, "Ga11 2p": 0.72}}], "agreement_of_the_functionals_on_the_changes": {"margin": 0.1, "all methods": {"on_each_atom's_sign": {"agree": 4, "disagree": 0}, "on_each_pair's_order": {"agree": 6, "disagree": 0}}, "r²SCAN against HSE06": {"on_each_atom's_sign": {"agree": 4, "disagree": 0}, "on_each_pair's_order": {"agree": 6, "disagree": 0}, "mean_difference": -0.065, "mean_absolute_difference_as_percent_of_the_mean_size": 3.2, "mean_absolute_difference_in_changes_between_atoms_as_percent_of_their_mean_size": 1.9}, "PBEsol against HSE06": {"on_each_atom's_sign": {"agree": 3, "disagree": 0}, "on_each_pair's_order": {"agree": 3, "disagree": 0}, "mean_difference": -0.233, "mean_absolute_difference_as_percent_of_the_mean_size": 10.3, "mean_absolute_difference_in_changes_between_atoms_as_percent_of_their_mean_size": 9.2}}, "median minutes for one hole on 32 CPUs, with each functional starting from the last one's orbitals": {"PBEsol": 7.3, "r²SCAN": 7.2, "HSE06": 64.5}, "run_times": ["single points of the ground state in VASP, in PBEsol, then r²SCAN, then HSE06, 2 runs (245 to 246 atoms): 4,713 to 4,784 s each on 32 vCPUs (AMD EPYC, Intel Xeon).", "single points with a core hole in VASP, in PBEsol, then r²SCAN, then HSE06, 19 runs (245 to 246 atoms): 2,854 to 8,041 s each on 32 vCPUs (AMD EPYC, Intel Xeon)."]}